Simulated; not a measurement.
{"formula": "ZrN", "space_group": "Fm-3m", "property": "relaxed structure and ground state", "method": {"name": "OFR2", "program": "VASP 6.6.1", "in_general": "The crystal is relaxed with density functional theory in VASP, a plane-wave PAW code, using OFR2, a meta-GGA functional that takes the density's Laplacian in place of the orbitals' kinetic energy, with spin. DFT starts from a learned potential's guess (PET-MAD or PET-OMat) where that lies near the starting structure, and from the starting structure too where the guess goes far. A few collinear magnetic orders are tried wherever a moment survives, and the relaxation keeps the starting symmetry unless such an order lowers it. All this is at 0 K, for perfectly ordered crystals, without zero-point energy, spin–orbit coupling, a Hubbard U or long-range dispersion forces. VASP gives the energies, forces and stresses, and our own optimiser moves the atoms and the cell, with the stress corrected for the finite cutoff. In our tests 14 of 17 magnets with up to four atoms gave a result, for 4 to 38 core-hours each, and most larger ones hadn't after three hours on 16 CPUs. Its stress missed its energy's slope by enough to move the volumes of elemental H, Mn and Fe by 4 to 5%, and its forces on Zr were noisy by up to 0.08 eV/Å. Two elements that it doesn't take here converged in it to energies that seem too low by over 0.1 eV per atom, and a compound could do the same.", "caveats": ["In our tests this functional took one or more elements, which it isn't run on, to energies that seem too low by over 0.1 eV per atom. A compound could do the same."]}, "values": {"volume_Å3_per_atom": 11.96, "density_g_per_cm3": 7.31, "formation_energy_eV_per_atom": -1.939, "band_gap_eV": 0.0, "magnetic_order": "none"}, "structure": {"cell": {"a": 4.574}, "sites": [["Zr", "4a", 0, 0, 0], ["N", "4b", 0.5, 0.5, 0.5]], "relaxed_in": "OFR2", "starting_structure": "a measured one from the Crystallography Open Database", "before_relaxation": {"space_group": "Fm-3m", "cell": {"a": 4.578}, "sites": [["Zr", "4a", 0, 0, 0], ["N", "4b", 0.5, 0.5, 0.5]]}}, "measured": ["Measured at an unlisted temperature: a = 4.578 Å (Monatshefte für Chemie 106, 1137, 1975; COD 1538058). The relaxed volume is 0.3% smaller."], "notes_on_the_results": {"notes": ["Relaxed ZrN: space group Fm-3m, 2 atoms in the primitive cell, 11.96 Å³ per atom, 7.31 g/cm³", "Neighbours: Zr has 6 N at 2.29 Å and 12 Zr at 3.23 Å [ZrN₆ octahedron]. N has 6 Zr at 2.29 Å.", "Formation energy: −1.939 eV per atom, from hcp Zr (space group P6_3/mmc) and N₂ molecules.", "Magnetism: no moments. No lower state came from starting with parallel spins.", "Band gap (OFR2): none, so it is a metal. The density of states at the Fermi level, averaged over about 0.1 eV, is 0.33 per eV per atom."]}, "run_times": {"this_calculation": ["VASP, OFR2 single point, 3 runs (2 atoms, light settings): from 2.9 min (12×12×12 k-mesh) to 4.1 min (6×6×6 k-mesh, spin-polarised) on 4 vCPUs, summing to 11 min.", "The learned potential PET-OMat, finite-difference Hessian to precondition DFT's relaxation, 2 runs (2 atoms): 9 s each on 4 vCPUs.", "VASP, OFR2 relaxation, 2 runs (2 atoms, 3 steps): 4.5 min (12×12×12 k-mesh) and 17 min (17×17×17 k-mesh) on 4 vCPUs (AMD EPYC).", "VASP, OFR2 single point with band energies (2 atoms, 12×12×12 k-mesh, bands at 145 k-points): 5.6 min on 4 vCPUs (AMD EPYC).", "Together these used 2.5 vCPU-hours."]}}